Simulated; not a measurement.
{"formula": "TlPdF3", "space_group": "Pm-3m", "property": "phonon spectrum", "method": {"name": "harmonic phonons by finite displacements in r²SCAN", "program": "The DFT code for the forces and phonopy 4.13 for the interpolation, with our own scripts for the force constants and sums", "known_error": "In our tests of r²SCAN on magnetic insulators, mostly with a U, the highest optical frequency at Γ, without any longitudinal shift, was typically 1% from the measured one and at worst 35% (17 crystals), and the entropy, which lacks the spins' part, up to 22% too low (4)."}, "notes": ["The force constants are from frozen waves at 5 distinct wavevectors, on a superlattice that is at least 12 Å across.", "The LO–TO splitting is from Born charges and ε∞ found by perturbation theory with PBEsol+U, on the crystal as relaxed in PBEsol+U, with a U of 3.5 eV on Pd, so the longitudinal modes and the highest frequency are less sure than the rest.", "The optical frequencies at Γ are without the shift of the longitudinal modes.", "The sums over the modes are given whether or not the crystal survives to each temperature, and leave out anharmonicity, thermal expansion and the spins' part.", "An instability between the calculated wavevectors could be missed, as could a weak one to a uniform strain.", "The Debye temperature is that of a Debye spectrum with the same mean frequency, and can lie far from the usual one, which rests on the sound waves.", "The dispersion's lines are in the reciprocal axes of the conventional cell, and run from Γ up to the wave that doubles the primitive cell. A point with * is interpolated, which is least sure for the lowest branches, and can make a real mode imaginary. At ζ = 0 the longitudinal modes have their shift for that direction.", "The vibrations are calculated without spin–orbit coupling, which can shift them with such heavy atoms.", "The remaining notes are on the crystal's structure and ground state.", "r²SCAN can choose the wrong magnetic order, or give one to a crystal that really has none."], "caution": "The crystal's structure or ground state is in some doubt; see the notes after the results.", "structure": {"cell": {"a": 4.3}, "sites": [["Tl", "1a", 0, 0, 0], ["Pd", "1b", 0.5, 0.5, 0.5], ["F", "3c", 0, 0.5, 0.5]], "relaxed_in": "r²SCAN", "starting_structure": "a calculated one from the Materials Project"}, "values": {"has_imaginary_modes": false, "highest_frequency_cm-1": 477, "optical_frequencies_at_gamma_cm-1": [44, 44, 44, 154, 154, 154, 161, 161, 161, 430, 430, 430], "highest_longitudinal_frequency_at_gamma_cm-1": 477, "frequencies_at_zone_boundary_cm-1": {"R": [25, 25, 25, 39, 39, 39, 122, 122, 122, 207, 207, 207, 367, 367, 423], "M": [27, 39, 44, 44, 94, 116, 116, 132, 132, 194, 213, 213, 366, 411, 428], "X": [29, 29, 64, 70, 70, 95, 95, 153, 161, 172, 172, 260, 395, 429, 429]}, "dispersion_cm-1": {"(ζ, 0, 0)": {"ζ = 0": [0, 0, 0, 44, 44, 72, 154, 154, 154, 161, 161, 190, 430, 430, 477], "ζ = 1/8*": [13, 13, 36, 44, 44, 85, 150, 150, 155, 161, 161, 198, 431, 431, 468], "ζ = 1/4*": [23, 23, 48, 48, 53, 117, 134, 134, 157, 165, 165, 220, 432, 432, 443], "ζ = 3/8*": [28, 28, 58, 58, 61, 111, 111, 143, 160, 170, 170, 246, 412, 430, 430], "ζ = 1/2": [29, 29, 64, 70, 70, 95, 95, 153, 161, 172, 172, 260, 395, 429, 429]}, "(ζ, ζ, 0)": {"ζ = 0": [0, 0, 0, 44, 44, 72, 154, 154, 154, 161, 161, 190, 430, 430, 477], "ζ = 1/8*": [18, 26, 42, 45, 63, 85, 148, 149, 155, 158, 164, 203, 421, 432, 469], "ζ = 1/4*": [27, 36, 50, 56, 82, 124, 135, 137, 148, 157, 178, 220, 399, 433, 448], "ζ = 3/8*": [28, 42, 47, 62, 77, 123, 131, 132, 138, 176, 201, 220, 376, 423, 431], "ζ = 1/2": [27, 39, 44, 44, 94, 116, 116, 132, 132, 194, 213, 213, 366, 411, 428]}, "(ζ, ζ, ζ)": {"ζ = 0": [0, 0, 0, 44, 44, 72, 154, 154, 154, 161, 161, 190, 430, 430, 477], "ζ = 1/8*": [27, 27, 45, 64, 64, 86, 143, 153, 153, 161, 161, 207, 422, 422, 470], "ζ = 1/4": [36, 36, 45, 86, 86, 111, 133, 143, 143, 169, 169, 214, 403, 403, 455], "ζ = 3/8*": [39, 39, 40, 64, 64, 64, 128, 128, 148, 193, 193, 200, 379, 379, 435], "ζ = 1/2": [25, 25, 25, 39, 39, 39, 122, 122, 122, 207, 207, 207, 367, 367, 423]}}, "density_of_states": {"bin_width_cm-1": 25, "percent_of_modes": [1, 18, 8, 8, 8, 13, 13, 4, 5, 2, 0, 0, 0, 0, 1, 5, 5, 8, 1, 0]}, "mean_frequency_cm-1": 173, "mean_frequency_by_element_cm-1": {"Tl": 40, "Pd": 174, "F": 217}, "debye_temperature_of_the_mean_frequency_K": 332, "widest_gap_cm-1": 106, "branch_groups": [{"branches": 12, "range_cm-1": [0, 260], "kinetic_energy_percent": {"F": 52, "Tl": 25, "Pd": 23}}, {"branches": 3, "range_cm-1": [366, 477], "kinetic_energy_percent": {"F": 91}}], "zero_point_energy_meV_per_atom": 32.2, "vibrational_free_energy_meV_per_atom": {"50 K": 31, "100 K": 24, "200 K": 0, "298 K": -35, "600 K": -184, "1000 K": -440}, "vibrational_entropy_J_per_K_mol_atoms": {"50 K": 7.5, "100 K": 16.6, "200 K": 29.6, "298 K": 38.4, "600 K": 55.1, "1000 K": 67.6}, "isochoric_heat_capacity_J_per_K_mol_atoms": {"50 K": 9.9, "100 K": 16.1, "200 K": 21.1, "298 K": 22.9, "600 K": 24.4, "1000 K": 24.7}, "isochoric_specific_heat_at_298_K_J_per_g_K": 0.312, "mean_on_site_force_constant_N_per_m": {"Tl": 22, "Pd": 245, "F": 74}, "rms_displacement_along_one_axis_at_298_K_Å": {"Tl": 0.167, "Pd": 0.081, "F": 0.166}, "rms_displacement_along_one_axis_at_0_K_Å": {"Tl": 0.048, "Pd": 0.035, "F": 0.079}}, "ground_state": {"method": "r²SCAN", "program": "dft", "energy_above_hull_meV_per_atom": 0, "magnetic_order": "antiferromagnetic"}, "notes_on_the_results": {"notes": ["The zone's boundary is listed only where a wave doubles the cell. The softest mode there has 100% of its kinetic energy on F. F moves furthest.", "The forces are those of its calculated antiferromagnetic order at 0 K.", "The remaining notes are on the crystal's structure and ground state.", "Without a U, the gap in r²SCAN of a compound with moments on an open d shell can be several times too narrow."]}, "run_times": {"this_property": ["r²SCAN single point (10 atoms, 6×6×6 k-mesh, spin-polarised): 15 s on 4 vCPUs (Intel Xeon).", "r²SCAN single point, 11 runs (spin-polarised): from 11 s (10 atoms, 6×6×6 k-mesh) to 68 s (20 atoms, 108 k-points) on 16 vCPUs (Intel Xeon), summing to 4.7 min.", "PBEsol+U single point (10 atoms, 4×4×4 k-mesh, spin-polarised): 5 s on 4 vCPUs (Intel Xeon).", "PBEsol+U relaxation, 2 runs (10 atoms, spin-polarised): 10 s (6×6×6 k-mesh, 2 steps) and 11 s (4×4×4 k-mesh, 5 steps) on 4 vCPUs (Intel Xeon).", "PBEsol+U single point with band energies, 3 runs (10 atoms, 6×6×6 k-mesh, spin-polarised): from 8 s (bands at 6 k-points) to 21 s (bands at 32 k-points) on 4 vCPUs (Intel Xeon), summing to 41 s.", "PBEsol+U DFPT permittivity and Born charges with their ground state (10 atoms, 5×5×5 k-mesh, further k-points of its own for the field's response, spin-polarised): 18 s on 16 vCPUs (Intel Xeon).", "phonopy, phonon spectrum and thermal properties from given force constants (5 atoms): 2 s on 4 vCPUs (AMD EPYC).", "phonopy, phonon density of states from given force constants (5 atoms): 2 s on 4 vCPUs (AMD EPYC).", "phonopy, phonon dispersion from given force constants (5 atoms): 2 s on 4 vCPUs (AMD EPYC).", "Together these used 86 vCPU-minutes."]}}